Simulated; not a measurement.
{"formula": "Ba2VO(PO4)2", "space_group": "C2/c", "property": "relaxed structure and formation energy", "method": {"name": "r²SCAN+U (U = 1 eV on V)", "program": "dft", "known_error": "On oxides and halides with a U in our tests, it missed measured formation enthalpies by 0.03 eV per atom and volumes by 1% on average. Its competing phases and elements may have used any of our builds. Put on one zero, their energies agreed within 0.13 meV per atom in nine of ten, but about one magnetic run in fifty ended in another state."}, "notes": ["A learned potential took the relaxation's first steps, and DFT finished it. No distortion of lower symmetry was looked for, except any that an order of spins or orbitals brings, so the crystal may be unstable against one.", "The hull is built from a list of measured and predicted phases of these elements, in the same method. Most of those were relaxed by a learned potential and then loosely by DFT, which in a few left the potential's cell as it was.", "The energies of the metals with a U, and of O₂, F₂ and Cl₂, each have a shift that is fitted to measured formation enthalpies.", "A label such as O1 counts that element's sites, in the structure's order.", "The formation energy is relative to bcc Ba, V's fitted energy, black P (measured enthalpies usually start from red P or else from white P, which lies higher) and O₂'s fitted energy.", "In our tests on six oxides and oxyhalides of Ti or V with one d electron, the gap in r²SCAN with a U was 0.1 to 0.7 eV too narrow in three, but about 0.8 too wide in the three whose measured gaps are only 0.1 to 0.2 eV.", "r²SCAN+U can choose the wrong magnetic order, or give one to a crystal that really has none.", "A U can give moments to a compound with one d electron that really has none, as it does the metal SrVO₃, and VO₂, whose ions really pair."], "caution": "Some of these results are doubtful; see the notes after them.", "structure": {"cell": {"a": 17.633, "b": 5.483, "c": 9.453, "beta": 110.28}, "sites": [["Ba", "8f", 0.1628, 0.0183, 0.3271], ["V", "4e", 0, 0.5655, 0.25], ["P", "8f", 0.1306, 0.4687, 0.5743], ["O", "4e", 0, 0.8626, 0.25], ["O", "8f", 0.0557, 0.4008, 0.4351], ["O", "8f", 0.1037, 0.4867, 0.7149], ["O", "8f", 0.1693, 0.2901, 0.0581], ["O", "8f", 0.1909, 0.2571, 0.6016]], "relaxed_in": "r²SCAN+U (U = 1 eV on V)", "before_relaxation": {"source": "a measured one from the Crystallography Open Database", "space_group": "C2", "cell": {"a": 17.687, "b": 5.443, "c": 9.471, "beta": 109.98}, "sites": [["Ba", "4c", 0.1642, 0, 0.0783], ["Ba", "4c", 0.1635, 0.0385, 0.5782], ["V", "2a", 0, 0.4538, 0], ["V", "2b", 0, 0.5772, 0.5], ["P", "4c", 0.1297, 0.4902, 0.8239], ["P", "4c", 0.1311, 0.5523, 0.3241], ["O", "2a", 0, 0.1547, 0], ["O", "2b", 0, 0.873, 0.5], ["O", "4c", 0.0528, 0.6109, 0.1856], ["O", "4c", 0.0593, 0.4123, 0.6834], ["O", "4c", 0.1011, 0.5316, 0.9618], ["O", "4c", 0.1042, 0.5514, 0.4653], ["O", "4c", 0.1645, 0.7336, 0.8085], ["O", "4c", 0.1735, 0.3118, 0.3056], ["O", "4c", 0.1908, 0.2693, 0.8602], ["O", "4c", 0.1906, 0.7519, 0.3457]]}}, "values": {"formation_energy_eV_per_atom": -2.994, "energy_above_hull_meV_per_atom": 0, "band_gap_eV": 2.3, "gap_is_direct": false, "least_direct_gap_eV": 2.32, "density_g_per_cm3": 4.12, "volume_Å3_per_atom": 15.31, "magnetic_order": "ferromagnetic", "kind_of_order_is_decided_in_this_method": false, "net_moment_μB_per_formula_unit": 1.0, "dimensions_of_bonding": 3, "is_polar": false, "nearest_neighbours_Å": {"P–O": 1.52, "V–O": 1.63, "Ba–O": 2.72}, "neighbours": {"Ba": "10 O at 2.72 to 3.22 Å", "V": "5 O (1 at 1.63, 2 at 1.91 and 2 at 1.99 Å) [VO₅ trigonal bipyramid]", "P": "4 O at 1.52 to 1.56 Å", "O1": "1 V at 1.63 Å and 2 Ba at 2.84 Å", "O2": "1 P at 1.55 Å, 1 V at 1.91 Å (P–O–V 133°) and 1 Ba at 3.22 Å", "O3": "1 P at 1.56 Å, 1 V at 1.99 Å (P–O–V 135°) and 2 Ba at 2.97 and 3.02 Å", "O4 and O5": "1 P at 1.52 to 1.53 Å and 3 Ba at 2.72 to 3.05 Å"}, "shortest_distances_of_other_pairs_Å": {"Ba–P": 3.43, "Ba–V": 3.67}, "lowest_mixture_of_other_formulas": [{"formula": "Ba3V2O3(PO4)3", "space_group": "P2_12_12_1", "share_of_atoms": 0.469, "formation_energy_eV_per_atom": -2.924, "structure_is_from": "the Materials Project"}, {"formula": "Ba2P2O7", "space_group": "Pnma", "share_of_atoms": 0.449, "formation_energy_eV_per_atom": -3.112, "structure_is_from": "the Materials Project"}, {"formula": "V3O5", "space_group": "P-1", "share_of_atoms": 0.082, "formation_energy_eV_per_atom": -2.519, "structure_is_from": "the Materials Project"}], "energy_above_that_mixture_meV_per_atom": -19}, "measured": ["Measured at an unlisted temperature, in space group C2: a = 17.687 Å, b = 5.443 Å, c = 9.471 Å and β = 109.98° (Zeitschrift für Naturforschung B 51, 1290, 1996; COD 2002794). The relaxed volume is the same. The relaxed crystal is more symmetric than the measured one: its cell's shape differs by strains of up to 0.7%, and its atoms are displaced by up to 0.14 Å.", "Measured on Ba2VP2O9 (C2): volume 15.30 Å³/atom (diffraction)."], "notes_on_the_results": {"notes": ["The lowest orders that were compared lie within 1 meV per magnetic atom of each other, so in this method the crystal would order only below about 10 K, if at all, unless other pairs of spins couple more strongly.", "The crystal's relaxation began in space group C2 with 28 atoms in the primitive cell, and ended within 0.03 Å of the higher symmetry of space group C2/c.", "Through its 10 O, Ba shares edges with 6 Ba, 2 V and 4 P, and corners with 3 Ba and 1 P. Through its 5 O, V shares edges with 4 Ba, and corners with 4 P. Through its 4 O, P shares edges with 4 Ba, and corners with 1 Ba and 2 V.", "No other structure of this formula was found to lie lower.", "The relaxed crystal is itself among the listed phases, one from the Materials Project, and the Materials Project or the COD lists a sample in its space group.", "The magnetic order is undecided, since the lowest states are too close to rank with confidence.", "Occupations of the d shells' natural orbitals, out of 1 for each spin, with U = 1 eV on V: V, majority 0.99, 0.36, 0.29, 0.26, 0.24 and minority 0.31, 0.24, 0.23, 0.21, 0.08.", "The electrons with a U may settle in several states, and this is the lowest that a search found in this cell.", "The band gap is indirect, from Γ to the zone-boundary point k = (1, 0, 0). Both edges of the gap belong to the majority spin. The least direct gap within one spin lies at the zone-boundary point k = (1, 0, 0). Here k is in the reciprocal axes of the conventional cell."]}, "run_times": {"relaxation_and_ground_state": ["The learned potential PET-OMat, first guess at the structure, which DFT may not use (28 atoms): 12 s on 4 vCPUs (AMD EPYC).", "r²SCAN+U single point, 17 runs (spin-polarised): from 12 s (28 atoms, 24 k-points, light settings) to 81 s (28 atoms, 108 k-points) on 16 vCPUs, summing to 9.2 min.", "r²SCAN+U single point, 3 runs (28 atoms, light settings): from 12 s (24 k-points) to 26 s (16 k-points, spin-polarised) on 4 vCPUs (AMD EPYC), summing to 59 s.", "r²SCAN+U search for the lowest filling of the orbitals, 2 runs (28 atoms, 9 k-points, spin-polarised, light settings): 26 to 29 s each on 4 vCPUs (AMD EPYC).", "r²SCAN+U relaxation, 4 runs (spin-polarised): from 36 s (28 atoms, 24 k-points, 8 steps) to 53 s (56 atoms, 12 k-points, 5 steps) on 16 vCPUs, summing to 3.1 min.", "r²SCAN+U single point with band energies, 2 runs (28 atoms, 120 k-points, spin-polarised): 26 s (bands at 19 k-points) and 27 s (bands at 42 k-points) on 16 vCPUs (AMD EPYC).", "Together these used 3.7 vCPU-hours."]}}